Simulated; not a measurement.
{"formula": "Cs3NbH8", "space_group": "Cm", "property": "refractive index and optical absorption", "method": {"name": "r²SCAN by independent particles, moved to HSE06's gap, without excitons, local fields, phonons or spin–orbit coupling", "program": "dft", "known_error": "In our tests on 54 crystals with direct gaps over 1.2 eV, it missed the refractive index measured below the gap by 3% on average, while Abbe numbers were about a quarter too high, and absorption near the edge was often only half the measured."}, "notes": ["The onsets share the error of HSE06's gap. In our tests on 150 semiconductors to which it gave 1 to 4 eV, HSE06 missed the measured gap by 0.3 eV on average, and was up to about 1 eV too narrow in ionic ones.", "Coordinates of k are in the reciprocal axes of the conventional cell.", "The remaining notes are on the crystal's structure and ground state.", "The gap in r²SCAN is typically 20 to 30% too narrow, by our tests."], "structure": {"cell": {"a": 8.986, "b": 9.869, "c": 6.617, "beta": 131.13}, "sites": [["Cs", "2a", 0, 0, 0], ["Cs", "4b", -0.0032, 0.2508, 0.4949], ["Nb", "2a", 0.4993, 0, 0.9987], ["H", "2a", 0.2322, 0, 0.7935], ["H", "2a", 0.3774, 0, 0.632], ["H", "2a", 0.4228, 0, 0.1973], ["H", "2a", 0.7325, 0, 0.3721], ["H", "4b", 0.1698, 0.3983, -0.0006], ["H", "4b", 0.4209, 0.1841, 0.9396]], "relaxed_in": "r²SCAN", "starting_structure": "a guess, made by putting other elements into another crystal's structure, and relaxing or resizing it with learned potentials"}, "values": {"refractive_index_at_long_wavelengths": 1.79, "electronic_permittivity": 3.21, "refractive_index_at_589_nm": 1.84, "refractive_index_at_589_nm_by_polarisation": {"at 10° from c": 1.83, "nearly perpendicular to the bc plane": 1.84, "along b": 1.84}, "birefringence_at_long_wavelengths": 0.014, "birefringence_at_589_nm": 0.017, "abbe_number": 24, "onset_of_direct_absorption_at_1_per_μm_eV": 3.72, "onset_above_band_gap_eV": 0.08, "onset_of_direct_absorption_at_10_per_μm_eV": 3.97, "direct_absorption_at_589_nm_per_μm": 0, "efficiency_of_an_ideal_solar_cell_0.5_μm_thick_by_direct_absorption_percent": 0.5}, "ground_state": {"method": "r²SCAN", "program": "dft", "energy_above_hull_meV_per_atom": 0, "magnetic_order": "none"}, "notes_on_the_results": {"notes": ["Every transition is moved up by 0.83 eV, which makes the least direct gap 3.64 eV, as in HSE06. That is also its band gap.", "The transition across r²SCAN's least direct gap, at the zone-boundary point k = (1, 0, −0.5), is weak: its Kane energy 2|p|²/m is 0.23 eV, as a mean over polarisations. The first transition at that point whose mean Kane energy is 1 eV or more lies 2.15 eV higher.", "Some polarisation reaches 1 per μm at 3.65 eV, and at 3.91 eV all of them do, a spread of 0.26 eV. The first polarisation lies along b and the last at 4° from a, 90° apart.", "Up to 11 eV, the mean ε₂, smoothed by 0.1 eV, has peaks of 1.1 at 4.1 eV and 4.5 at 6.3 eV."]}, "run_times": {"this_property": ["HSE06 single point with band energies (12 atoms, 48 k-points, bands at 4 k-points): 10 s on 16 vCPUs (AMD EPYC).", "r²SCAN single point with independent-particle optics (12 atoms, 80 k-points, 73 bands, k·p interpolation between the k-points): 83 s on 4 vCPUs (Intel Xeon).", "r²SCAN single point with independent-particle optics (12 atoms, 80 k-points, 1 k-point for the optics, 27 empty bands): 32 s on 4 vCPUs (Intel Xeon).", "Together these used 10 vCPU-minutes."]}}